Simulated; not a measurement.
{"formula": "SrPdSi", "space_group": "P2_13", "property": "surface energy and work function", "of": {"face": "(1 0 0)", "termination": "Si, with Sr at 0.20 Å beneath it as cut"}, "method": {"name": "r²SCAN on a slab", "program": "dft", "known_error": "In our r²SCAN tests, work functions were 0.2 eV too low on average and up to 0.7 (37 faces of 16 crystals), and five elements' mean surface energies within 21% of measurement; compounds' are untested."}, "notes": ["The surface stress is rough: in our test on one face of a metal, it went from 0.8 to 1.9 N/m with the mesh and the thickness.", "The cut breaks 9.4 Sr–Pd (3.16 to 3.34 Å), 9.4 Sr–Si (3.35 Å), 9.4 Sr–Sr (4.00 Å) and 4.7 Pd–Si (2.35 Å) bonds per nm², for the two new faces together.", "The slab is bare and stoichiometric. A learned potential (PET-OMat) chose its cut and starting positions, from which r²SCAN relaxed it. A reconstruction may have been missed, and no other thickness was tried."], "caution": "The crystal's structure or ground state is in some doubt; see the notes after the results.", "values": {"surface_energy_J_per_m2": 1.17, "work_function_eV": 3.38, "tensile_surface_stress_averaged_over_directions_N_per_m": 0.7, "outer_atoms_move_out_from_slab_middle_A": {"Si": -0.07}}, "structure": {"cell": {"a": 6.527}, "sites": [["Sr", "4a", 0.1196, 0.1196, 0.1196], ["Pd", "4a", 0.8404, 0.8404, 0.8404], ["Si", "4a", 0.4117, 0.4117, 0.4117]], "relaxed_in": "r²SCAN", "starting_structure": "a calculated one from the Materials Project", "slab": {"atoms": 24, "thickness_A": 13.1, "surface_cell": {"a": 6.53, "b": 6.53, "gamma": 90.0}}}, "ground_state": {"method": "r²SCAN", "program": "dft", "energy_above_hull_meV_per_atom": 0, "magnetic_order": "none"}, "notes_on_the_results": {"notes": ["Another cut of this face gives 1.14 J/m².", "The remaining notes are on the crystal's structure and ground state.", "Learned potentials relaxed some other structures of this formula and put them higher, and DFT didn't calculate them, so one may still be lower."]}, "run_times": {"this_property": ["The learned potential PET-OMat, first guess at the structure, which DFT may not use (12 atoms): 12 s on 4 vCPUs (AMD EPYC).", "The learned potential PET-OMat, screening and relaxations of candidate slabs, 4 runs (at most 112 atoms): from 65 s (1 face) to 4.6 min (9 faces) on 16 vCPUs (AMD EPYC), summing to 8.8 min.", "r²SCAN relaxation in a fixed cell, 5 runs (cell with vacuum): from 39 s (36 atoms, 16 k-points, 5 steps) to 4.1 min (72 atoms, 12 k-points, 5 steps) on 16 vCPUs, summing to 8.6 min.", "r²SCAN single point, 8 runs: from 33 s (12 atoms, 810 k-points) to 4.2 min (72 atoms, 24 k-points, cell with vacuum) on 16 vCPUs (AMD EPYC), summing to 12 min.", "r²SCAN single point (12 atoms, 648 k-points): 72 s on 4 vCPUs (AMD EPYC).", "Together these used 7.9 vCPU-hours.", "These runs were for 5 cuts of its faces together."]}}